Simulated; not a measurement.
{"formula": "Sr2Pt6SiAs", "space_group": "R-3m", "property": "Bader charges", "method": {"name": "r²SCAN, with Bader's analysis of the density", "program": "our DFT code", "known_error": "In our tests on over 100 crystals, our DFT code's and VASP's mean charges of an element differed by 0.01 e in the median, and by about 0.3 e at most, in perchlorates, where our DFT code's match a calculation with all the electrons."}, "notes": ["A Bader charge is not an oxidation state: in a salt it's usually smaller, and in an alloy it also counts how the atoms share the space.", "Our own script averages the atoms' charges, and gives any maximum of the density on a bond between two like atoms of a non-metal or metalloid to those atoms.", "Electrons between the atoms, as in an electride, count as an atom's unless the density has a maximum there.", "The values leave out spin–orbit coupling."], "values": {"mean_charges_e": {"Sr": 1.49, "Pt": -0.78, "Si": 1.6, "As": 0.08}, "mean_basin_volumes_Å3": {"Sr": 19.0, "Pt": 23.8, "Si": 8.9, "As": 15.3}}, "structure": {"cell": {"a": 6.684, "c": 15.896}, "sites": [["Sr", "6c", 0, 0, 0.2881], ["Pt", "18h", 0.1354, 0.8646, 0.1141], ["Si", "3a", 0, 0, 0], ["As", "3b", 0, 0, 0.5]], "relaxed_in": "r²SCAN", "starting_structure": "a calculated one from the Alexandria database"}, "ground_state": {"method": "r²SCAN", "program": "our DFT code", "energy_above_hull_meV_per_atom": 84, "magnetic_order": "none"}, "run_times": {"this_property": ["Our DFT code, r²SCAN single point with Bader charges (10 atoms, 448 k-points): 31 s on 4 vCPUs (AMD EPYC)."]}}